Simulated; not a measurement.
{"series": "A free film of polar orthorhombic (Pca2₁) ZrO2 with (100) faces, 4 layers of cations thick, bare", "what_changes": "the strain", "about": "These values are gathered from the members' own records, and the series may have further members that aren't given here. A pair of members is compared in the methods that have both. The methods disagree on it if two put it in opposite orders, each by more than any stated margin, and it's otherwise too close to tell if one is within that margin. Signs are counted likewise. A percentage is null where the mean size is within the margin. Agreement between methods doesn't show that they're right.", "quantities": [{"quantity": "the mean surface energy of its two faces, in J/m²", "methods_and_checks": ["Single points, in VASP unless another code is named, on r²SCAN+rVV10 structures that the learned potential PET-MAD searched, at 0 K with static nuclei. One-shot HSE06 is HSE06's energy and levels on r²SCAN+rVV10's orbitals, without self-consistency. r²SCAN+rVV10's bare surface energies, as means over Wulff shapes, against 17 measured on oxides, nearly all by calorimetry on powders: 28% off on average (our mark is 25%), and 7 are too large in size; the changes between them are 79% off (mark 50%), and 37 of 49 go the right way. This missed our marks. The measurements disagree too: monoclinic ZrO2 has 3.45 J/m² by its heat of solution (Radha et al., 2009), and 1.93 by that of adsorbing water (Drazin and Castro, 2015). r²SCAN+rVV10's shifts of the outer atoms, against 18 from diffraction on TiO2, Al2O3, MgO and ZnO: 64% off on average (our mark is 40%), and 12 are too large in size; 16 of 18 have the right sign. This missed our marks. A search with twice the effort, from another seed, found a lower form, by over 0.02 J/m², in 0 of 40 bare films that keep their phase. The largest gain was 0.00 J/m², or 0% of their mean surface energy. The records give the forms so found, but a film with no such start may have missed as much."], "members": [{"member": "at its crystal's own lattice", "note": "A film that we count as having left this phase is 0.44 J/m² lower in r²SCAN+rVV10. Any faces with which it leaves its phase are passed over, so its faces needn't be those that it has at other thicknesses. The lowest form with which it passes our marks differs from those of the like films of HfO2 and Hf0.5Zr0.5O2.", "r²SCAN+rVV10": 2.136, "r²SCAN": 1.887, "PBEsol": 1.777, "LDA": 2.036, "one-shot HSE06": 1.755, "HSE06": 1.753}, {"member": "with its lattice free", "note": "It isn't the lowest form, as even at the crystal's own lattice a film that we count as having left this phase lies 0.39 J/m² lower in r²SCAN+rVV10.", "r²SCAN+rVV10": 2.084, "r²SCAN": 1.833, "PBEsol": 1.722, "LDA": 1.982, "one-shot HSE06": 1.704, "HSE06": 1.702}], "agreement": {"margin": 0.02, "all methods": {"on_each_member's_sign": {"agree": 2, "disagree": 0}, "on_each_pair's_order": {"agree": 1, "disagree": 0}}, "r²SCAN against r²SCAN+rVV10": {"on_each_member's_sign": {"agree": 2, "disagree": 0}, "on_each_pair's_order": {"agree": 1, "disagree": 0}, "mean_difference": -0.25, "mean_absolute_difference_as_percent_of_the_mean_size": 11.8, "mean_absolute_difference_in_changes_between_members_as_percent_of_their_mean_size": 3.8}, "PBEsol against r²SCAN+rVV10": {"on_each_member's_sign": {"agree": 2, "disagree": 0}, "on_each_pair's_order": {"agree": 1, "disagree": 0}, "mean_difference": -0.361, "mean_absolute_difference_as_percent_of_the_mean_size": 17.1, "mean_absolute_difference_in_changes_between_members_as_percent_of_their_mean_size": 5.8}, "LDA against r²SCAN+rVV10": {"on_each_member's_sign": {"agree": 2, "disagree": 0}, "on_each_pair's_order": {"agree": 1, "disagree": 0}, "mean_difference": -0.101, "mean_absolute_difference_as_percent_of_the_mean_size": 4.8, "mean_absolute_difference_in_changes_between_members_as_percent_of_their_mean_size": 3.8}, "one-shot HSE06 against r²SCAN+rVV10": {"on_each_member's_sign": {"agree": 2, "disagree": 0}, "on_each_pair's_order": {"agree": 1, "disagree": 0}, "mean_difference": -0.381, "mean_absolute_difference_as_percent_of_the_mean_size": 18.0, "mean_absolute_difference_in_changes_between_members_as_percent_of_their_mean_size": 1.9}, "HSE06 against r²SCAN+rVV10": {"on_each_member's_sign": {"agree": 2, "disagree": 0}, "on_each_pair's_order": {"agree": 1, "disagree": 0}, "mean_difference": -0.383, "mean_absolute_difference_as_percent_of_the_mean_size": 18.1, "mean_absolute_difference_in_changes_between_members_as_percent_of_their_mean_size": 1.9}}}, {"quantity": "the film's energy over the compound's usual crystal, in meV per cation", "methods_and_checks": ["Single points, in VASP unless another code is named, on r²SCAN+rVV10 structures that the learned potential PET-MAD searched, at 0 K with static nuclei. One-shot HSE06 is HSE06's energy and levels on r²SCAN+rVV10's orbitals, without self-consistency. r²SCAN+rVV10's bare surface energies, as means over Wulff shapes, against 17 measured on oxides, nearly all by calorimetry on powders: 28% off on average (our mark is 25%), and 7 are too large in size; the changes between them are 79% off (mark 50%), and 37 of 49 go the right way. This missed our marks. The measurements disagree too: monoclinic ZrO2 has 3.45 J/m² by its heat of solution (Radha et al., 2009), and 1.93 by that of adsorbing water (Drazin and Castro, 2015). r²SCAN+rVV10's shifts of the outer atoms, against 18 from diffraction on TiO2, Al2O3, MgO and ZnO: 64% off on average (our mark is 40%), and 12 are too large in size; 16 of 18 have the right sign. This missed our marks. A search with twice the effort, from another seed, found a lower form, by over 0.02 J/m², in 0 of 40 bare films that keep their phase. The largest gain was 0.00 J/m², or 0% of their mean surface energy. The records give the forms so found, but a film with no such start may have missed as much."], "members": [{"member": "at its crystal's own lattice", "note": "A film that we count as having left this phase is 0.44 J/m² lower in r²SCAN+rVV10. Any faces with which it leaves its phase are passed over, so its faces needn't be those that it has at other thicknesses. The lowest form with which it passes our marks differs from those of the like films of HfO2 and Hf0.5Zr0.5O2.", "r²SCAN+rVV10": 892.8, "r²SCAN": 807.8, "PBEsol": 766.1, "LDA": 857.7, "one-shot HSE06": 767.2, "HSE06": 766.7}, {"member": "with its lattice free", "note": "It isn't the lowest form, as even at the crystal's own lattice a film that we count as having left this phase lies 0.39 J/m² lower in r²SCAN+rVV10.", "r²SCAN+rVV10": 871.6, "r²SCAN": 786.2, "PBEsol": 744.0, "LDA": 836.1, "one-shot HSE06": 746.8, "HSE06": 746.1}], "agreement": {"margin": 4.0, "all methods": {"on_each_member's_sign": {"agree": 2, "disagree": 0}, "on_each_pair's_order": {"agree": 1, "disagree": 0}}, "r²SCAN against r²SCAN+rVV10": {"on_each_member's_sign": {"agree": 2, "disagree": 0}, "on_each_pair's_order": {"agree": 1, "disagree": 0}, "mean_difference": -85.2, "mean_absolute_difference_as_percent_of_the_mean_size": 9.7, "mean_absolute_difference_in_changes_between_members_as_percent_of_their_mean_size": 1.9}, "PBEsol against r²SCAN+rVV10": {"on_each_member's_sign": {"agree": 2, "disagree": 0}, "on_each_pair's_order": {"agree": 1, "disagree": 0}, "mean_difference": -127.0, "mean_absolute_difference_as_percent_of_the_mean_size": 14.4, "mean_absolute_difference_in_changes_between_members_as_percent_of_their_mean_size": 4.2}, "LDA against r²SCAN+rVV10": {"on_each_member's_sign": {"agree": 2, "disagree": 0}, "on_each_pair's_order": {"agree": 1, "disagree": 0}, "mean_difference": -35.3, "mean_absolute_difference_as_percent_of_the_mean_size": 4.0, "mean_absolute_difference_in_changes_between_members_as_percent_of_their_mean_size": 1.9}, "one-shot HSE06 against r²SCAN+rVV10": {"on_each_member's_sign": {"agree": 2, "disagree": 0}, "on_each_pair's_order": {"agree": 1, "disagree": 0}, "mean_difference": -125.0, "mean_absolute_difference_as_percent_of_the_mean_size": 14.2, "mean_absolute_difference_in_changes_between_members_as_percent_of_their_mean_size": 3.8}, "HSE06 against r²SCAN+rVV10": {"on_each_member's_sign": {"agree": 2, "disagree": 0}, "on_each_pair's_order": {"agree": 1, "disagree": 0}, "mean_difference": -126.0, "mean_absolute_difference_as_percent_of_the_mean_size": 14.3, "mean_absolute_difference_in_changes_between_members_as_percent_of_their_mean_size": 2.8}}}, {"quantity": "the film's gap, in eV", "methods_and_checks": ["Single points, in VASP unless another code is named, on r²SCAN+rVV10 structures that the learned potential PET-MAD searched, at 0 K with static nuclei. One-shot HSE06 is HSE06's energy and levels on r²SCAN+rVV10's orbitals, without self-consistency. The crystals' ionisation energies in HSE06, one-shot or self-consistent, against 9 from photoemission on oxides and GaN: 7% off on average (our mark is 10%), and 3 are too large in size; the changes between them are 71% off (mark 50%), and 24 of 27 go the right way. This missed our marks. A search with twice the effort, from another seed, found a lower form, by over 0.02 J/m², in 0 of 40 bare films that keep their phase. The largest gain was 0.00 J/m², or 0% of their mean surface energy. The records give the forms so found, but a film with no such start may have missed as much. One-shot gaps are wider than self-consistent ones by 10% in TiO2, 32% in CeO2, and within 5% of them in our other compounds that had both."], "members": [{"member": "at its crystal's own lattice", "note": "A film that we count as having left this phase is 0.44 J/m² lower in r²SCAN+rVV10. Any faces with which it leaves its phase are passed over, so its faces needn't be those that it has at other thicknesses. The lowest form with which it passes our marks differs from those of the like films of HfO2 and Hf0.5Zr0.5O2.", "r²SCAN+rVV10": 3.5, "one-shot HSE06": 4.7, "HSE06": 4.57}, {"member": "with its lattice free", "note": "It isn't the lowest form, as even at the crystal's own lattice a film that we count as having left this phase lies 0.39 J/m² lower in r²SCAN+rVV10.", "r²SCAN+rVV10": 3.4, "one-shot HSE06": 4.59, "HSE06": 4.45}], "agreement": {"margin": 0.05, "all methods": {"on_each_member's_sign": {"agree": 2, "disagree": 0}, "on_each_pair's_order": {"agree": 1, "disagree": 0}}, "one-shot HSE06 against r²SCAN+rVV10": {"on_each_member's_sign": {"agree": 2, "disagree": 0}, "on_each_pair's_order": {"agree": 1, "disagree": 0}, "mean_difference": 1.2, "mean_absolute_difference_as_percent_of_the_mean_size": 34.6, "mean_absolute_difference_in_changes_between_members_as_percent_of_their_mean_size": 10.0}, "HSE06 against r²SCAN+rVV10": {"on_each_member's_sign": {"agree": 2, "disagree": 0}, "on_each_pair's_order": {"agree": 1, "disagree": 0}, "mean_difference": 1.06, "mean_absolute_difference_as_percent_of_the_mean_size": 30.7, "mean_absolute_difference_in_changes_between_members_as_percent_of_their_mean_size": 20.0}}}, {"quantity": "the crystal's ionisation energy through the film's faces, as their mean, in eV", "methods_and_checks": ["Single points, in VASP unless another code is named, on r²SCAN+rVV10 structures that the learned potential PET-MAD searched, at 0 K with static nuclei. One-shot HSE06 is HSE06's energy and levels on r²SCAN+rVV10's orbitals, without self-consistency. The crystals' ionisation energies in HSE06, one-shot or self-consistent, against 9 from photoemission on oxides and GaN: 7% off on average (our mark is 10%), and 3 are too large in size; the changes between them are 71% off (mark 50%), and 24 of 27 go the right way. This missed our marks. A search with twice the effort, from another seed, found a lower form, by over 0.02 J/m², in 0 of 40 bare films that keep their phase. The largest gain was 0.00 J/m², or 0% of their mean surface energy. The records give the forms so found, but a film with no such start may have missed as much. One-shot gaps are wider than self-consistent ones by 10% in TiO2, 32% in CeO2, and within 5% of them in our other compounds that had both."], "members": [{"member": "at its crystal's own lattice", "note": "A film that we count as having left this phase is 0.44 J/m² lower in r²SCAN+rVV10. Any faces with which it leaves its phase are passed over, so its faces needn't be those that it has at other thicknesses. The lowest form with which it passes our marks differs from those of the like films of HfO2 and Hf0.5Zr0.5O2.", "r²SCAN+rVV10": 7.88, "one-shot HSE06": 8.63, "HSE06": 8.65}, {"member": "with its lattice free", "note": "It isn't the lowest form, as even at the crystal's own lattice a film that we count as having left this phase lies 0.39 J/m² lower in r²SCAN+rVV10.", "r²SCAN+rVV10": 8.08, "one-shot HSE06": 8.83, "HSE06": 8.87}], "agreement": {"margin": 0.05, "all methods": {"on_each_member's_sign": {"agree": 2, "disagree": 0}, "on_each_pair's_order": {"agree": 1, "disagree": 0}}, "one-shot HSE06 against r²SCAN+rVV10": {"on_each_member's_sign": {"agree": 2, "disagree": 0}, "on_each_pair's_order": {"agree": 1, "disagree": 0}, "mean_difference": 0.75, "mean_absolute_difference_as_percent_of_the_mean_size": 9.4, "mean_absolute_difference_in_changes_between_members_as_percent_of_their_mean_size": 0.0}, "HSE06 against r²SCAN+rVV10": {"on_each_member's_sign": {"agree": 2, "disagree": 0}, "on_each_pair's_order": {"agree": 1, "disagree": 0}, "mean_difference": 0.78, "mean_absolute_difference_as_percent_of_the_mean_size": 9.8, "mean_absolute_difference_in_changes_between_members_as_percent_of_their_mean_size": 10.0}}}, {"quantity": "the polar shift in the film's middle, as a percentage of the crystal's", "methods_and_checks": ["Single points, in VASP unless another code is named, on r²SCAN+rVV10 structures that the learned potential PET-MAD searched, at 0 K with static nuclei. One-shot HSE06 is HSE06's energy and levels on r²SCAN+rVV10's orbitals, without self-consistency. It hasn't been checked against measurements. A search with twice the effort, from another seed, found a lower form, by over 0.02 J/m², in 0 of 40 bare films that keep their phase. The largest gain was 0.00 J/m², or 0% of their mean surface energy. The records give the forms so found, but a film with no such start may have missed as much."], "members": [{"member": "at its crystal's own lattice", "note": "A film that we count as having left this phase is 0.44 J/m² lower in r²SCAN+rVV10. Any faces with which it leaves its phase are passed over, so its faces needn't be those that it has at other thicknesses. The lowest form with which it passes our marks differs from those of the like films of HfO2 and Hf0.5Zr0.5O2.", "r²SCAN+rVV10": 80.0}, {"member": "with its lattice free", "note": "It isn't the lowest form, as even at the crystal's own lattice a film that we count as having left this phase lies 0.39 J/m² lower in r²SCAN+rVV10.", "r²SCAN+rVV10": 79.0}]}]}